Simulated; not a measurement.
{"film": "amorphous In–Ti oxide (In:Ti = 5:1)", "defect": "a proton", "series": "Protons in whole cells of amorphous oxides, from film to film", "method": "Plane-wave PAW DFT in our DFT code, at the one k-point (¼, ¼, ¼) and at the film's own fixed lattice. r²SCAN found the structures, with the middle of a smooth cutoff at 330 eV in the searches and then at 540 eV. HSE06, DD-PBE0 and HISS are single points at those structures, at 510 eV. DD-PBE0 has 1/ε∞ = 0.24 of exact exchange, by the film's calculated ε∞, and HISS is a double range-separated hybrid. An even number of electrons was relaxed without spin, and then tested for a lower magnetic state in r²SCAN, but in the hybrids' single points only where Ti has about a fifth or more of r²SCAN's highest filled level. \"HSE06, relaxed\" has each structure converged again in HSE06. The search alone was at the k-point (½, ½, ½). A site is named by the metals about its O in the perfect film. The proton was relaxed from three starts on every O, and from more on the lower ones, with no anneal of the film. The hydride was relaxed in holes throughout the cell, and again about the lowest. No search was made for single electrons on one or two Ti ions, which r²SCAN may not hold. A minimum or a hop wasn't kept if its atoms that move over 0.5 Å are 20 or more, and form a chain across the cell, and so join their own images. A glass can relax for good when it's disturbed. So at low or limiting minima the defect was undone and the film relaxed, and any gain of over 0.05 eV was added back there, and at each minimum that is nearer to that film than to the first. That test can miss a gain, so a low site may still owe some of its depth to one. It can also find a gain that a form hadn't taken, which puts that form too high. At −1, H was also searched throughout the cell as a hydroxyl beside two electrons that metals trap, mostly by drawing two metals together as the O between them made way, or by making room for a lone pair on any Sn, Sb or Ge. That search was at (¼, ¼, ¼), and passed over any form whose undoing left the glass itself lower. Each such form has its own correction for images. It had no hops, so how fast it arises is unknown. Hops between those minima were then tried in rounds, the likeliest to carry the flow first, by nudged elastic bands or from guessed saddles, and each saddle was converged and relaxed down both sides. It gets the lesser of their gains, and lies no lower than either. A converged elastic band also joins its own ends, at its top, and a low one that failed to was run longer, with twice the images. A band can step over a narrow saddle or a gain, or pass through a minimum or a hop that spans the cell, and so may join its ends too low. The search paired only minima whose O lie within 3.5 Å in the perfect film, and tried at most two hops between two O. But the film can shift two O together, so a last stage also allowed pairs whose O lie further apart, and any hop that was guessed to be low. It tried those that were likely to lower the way across, in up to six rounds. The long-range barrier is the top of the lowest way that was found from a site to its own periodic image, over the cell's lowest site, without the zero-point energy. The diffusivity D is that of one defect in equilibrium on the whole periodic network, as the mean of three axes. The search aims at the lowest way in any direction, so D is often that of one channel, which repeats from cell to cell. Rates are from harmonic transition-state theory with quantum modes and no thermal expansion, times Skodje and Truhlar's tunnelling factor for a parabolic barrier. A prefactor is one saddle's rate divided by exp(−barrier/kT), so it includes the zero-point energy, which the barrier leaves out. Every method's rate has r²SCAN's prefactor, in which any other mode within 15 cm⁻¹ of zero counts as 15. The modes are the whole cell's, at the search's settings. A site's share of the time includes its vibrations' free energy, and a rate from the lowest site counts only for that site's share. Only the sites and saddles that matter most were converged at 540 eV, and have their own hybrids and modes. The rest keep the search's energies, moved as those moved on average, though a hybrid can reorder them by a few tenths of an eV. A step's free energy is never taken as lower than that of either end. Where unconverged minima more than halved D in that way, the weightiest were converged too. A missed hop would make D too low, and a missed deeper site too high. A real film also has rarer and deeper sites than one cell, and other defects that trap, so fewer defects should move more slowly there. A formation energy has the Fermi level at the same method's conduction edge, with the atoms at rest, counts O from ½O₂ and H from ½H₂, and has Kumagai and Oba's correction for a charge's images, as the mean over the cell's converged structures at that charge. The level is the Fermi level at which the lowest forms that were found at the two charges tie, wherever they lie in the cell. It's counted from that edge, so one in the gap is negative. D at the edge is for the Fermi level at the conduction edge, if the proton freely becomes the cell's lowest hydride or, where that was searched, its lowest hydroxyl beside two trapped electrons, which are assumed not to move. It counts H's own three modes in each. A hydride can in fact hop, which may raise it by several decades where the (+1/−1) level is in the gap, while a lower form at −1 would lower it. A metal counts as bonded to O and to H within 2.65 and 2.45 Å for In and 2.55 and 2.3 Å for Ti. A bond to O is broken or made if it passes that by 0.15 Å on both sides.", "film's_making": "The film is modelled by 6 cubic and periodic cells of 155 atoms, with no surface and no hydrogen of their own. They're fully oxidised (In at +3, Ti at +4), so no cation dopes them, and they have no carriers. A learned potential cooled each from a melt, at 30 K/ps from 1,900 to 700 K, at no pressure. Its cations began mixed at random, and cells so small can't show whether they would separate. 1 more of this film's cells was dropped for beginning to crystallise. r²SCAN relaxed the cells to zero pressure, though a cube keeps a shear stress, mostly of 1 to 2 GPa, and aged them: it put a vacancy (neutral, and +2) or a proton at each O, or a hydride beside each metal atom, relaxed, undid that and relaxed again, and kept forms that were over 0.04 eV lower with no O–O or metal–metal bond. A wider search can still find lower ones. A sputtered or ALD film isn't made so, and its structure may differ.", "known_errors": "The following tests are of the same methods in amorphous In–Ga–Zn oxides, and not in this film. In six cells of different compositions, r²SCAN's search went on with more starts at every O and about 70% more hops, but within its limits on which minima it pairs. That moved the barrier by at most 0.04 eV (3%), and D at 300 °C by at most 0.4 of a decade. An anneal by a learned potential, of 32 ps at up to 900 K, then led to a deeper site in two, by 0.12 and 0.18 eV (9 and 15% of the barrier, and about a decade in D), or in all six, by up to 0.5, if changes that span the cell count. In 14 cells the lowest site and the two weightiest saddles were converged again in a cell eight times as large, in r²SCAN at the lower cutoff and with no new search. The heights of 27 saddles moved by 0.12 eV (root mean square; 9% of the mean barrier), and by up to 0.3, while 1 didn't converge. None of those cells was of lowered density. Some of a site's depth in a hybrid may be a gain of the film's that r²SCAN lacks. The remaining tests were of single hops in such films. At the full cutoff and with opposite finite differences, 12 hops' r²SCAN prefactors moved by 0.08 of a decade (root mean square; 20%), but the harmonic approximation itself wasn't tested. At the same structures, 31 r²SCAN barriers differed in VASP by 0.05 eV (root mean square; 6%). Against the RPA at the same structures, 36 barriers of defects with H were on average 12% lower in r²SCAN, and 7 to 8% in HSE06 and DD-PBE0, while HISS's scattered by 12%. For 24 of bare vacancies, the root mean square difference was 5% in HSE06 and DD-PBE0, 10% in r²SCAN and 14% in HISS.", "lab_check": "Nothing that this method gives for defects in this film has been checked against measurements. Against six measured amorphous oxides with Sn or Mg, HSE06's gaps were on average 31% too narrow, and HISS's and DD-PBE0's 12 and 15% off (root mean squares). What follows is of the same method in oxides of In, Ga and Zn alone. For H⁺ in crystalline In₂O₃, HSE06's diffusivity at 450 °C was 6 times the measured one, within our bar of 30 times, but its activation energy was 44% (0.21 eV) too high, which misses our bar of 25%. In amorphous InGaZnO₄, HSE06's diffusivity (a geometric mean of eight cells) was off from four measured ones by a factor of 12 (from the logarithms' root mean square), within the bar of 30, being about 12 times too low at 100 °C and 19 times too high at 400. Its activation energy was 54% (0.44 eV) over the slope through those four, which misses the bar of 25%, and the other methods' were 46 to 68% over. The search was widened after the first comparison, in which HSE06 had a factor of 14 and 61%. The four are from one study, by way of a later paper's figure, of films rich in H whose ratio we took to be 1:1:1, and don't lie on one line: deuterium's slope up to 200 °C is 0.89 eV, and H's from 300 °C is 1.29. In crystalline ZnO, where we set no bar as measured slopes disagree, HSE06's diffusivity at 300 °C was about 85 times two measured ones, which traps may lower. Models of films' anneals and transistors' drift that were built on like calculations have missed their tests against measurements.", "cell": {"name": "cell 4", "atoms": "In50 Ti10 O95", "side_Å": 12.6, "film's_density_g/cm³": 6.37, "defects_per_cm³": "5e+20"}, "search": "427 relaxations and 360 tried hops gave 289 minima and 295 saddles that were kept. Of those, 6 sites and 11 tops were converged at 540 eV and kept, which in r²SCAN at 300 °C have 99% of the defect's time and 37% of the resistance. The main ones are given.", "lowest_sites": [{"site": "O 60 (In3Ti)", "hydrogen": [{"nearest_O_Å": 0.992, "next_O_Å": 1.65, "between_those_O_Å": 2.59, "nearest_O's_metals": "In at 2.19 Å (6 O), In at 2.25 Å (6 O), In at 2.35 Å (6 O)", "Bader_charge_e": 0.61}], "film's_change": {"furthest_move": "Ti by 1.61 Å", "move_over_0.5_Å": "1 Ti, 8 O and 3 In", "bonds_broken": "6 In–O and 3 Ti–O", "bonds_made": "7 In–O and 3 Ti–O"}, "over_the_lowest_eV": {"r²SCAN": 0.0, "HSE06": 0.0, "DD-PBE0": 0.0, "HISS": 0.0, "HSE06, relaxed": 0.0}, "share_of_the_defect's_time_in_r²SCAN": {"100 °C": "97%", "400 °C": "60%"}, "notes": ["This site came from another search of the cell, and was added once this one had ended. No hop from it or form at −1 about it was tried here, so the long-range barrier and D hold only once it's in equilibrium with the other sites. The lowest way out of it that a search at a single site found was 1.36 eV high in r²SCAN.", "With this form undone and the film converged, the film gains 0.09 eV in r²SCAN, 0.01 eV in HSE06, 0.02 eV in DD-PBE0 and 0.01 eV in HISS. Only a gain in the search's r²SCAN is added back.", "Here or in a minimum beside it the film itself has relaxed for good, for which 0.10 eV, from the search, was added to every method's energy."]}, {"site": "O 64 (In2Ti)", "hydrogen": [{"nearest_O_Å": 1.005, "next_O_Å": 1.65, "between_those_O_Å": 2.66, "nearest_O's_metals": "Ti at 2.16 Å (5 O), In at 2.20 Å (6 O), In at 2.30 Å (6 O)", "Bader_charge_e": 0.62}], "film's_change": {"furthest_move": "O by 0.25 Å"}, "over_the_lowest_eV": {"r²SCAN": 0.11, "HSE06": 0.11, "DD-PBE0": 0.12, "HISS": 0.2, "HSE06, relaxed": 0.12}, "share_of_the_defect's_time_in_r²SCAN": {"100 °C": "1%", "400 °C": "5%"}}], "lowest_way_across_in_r²SCAN": {"steps": 16, "sites": "O 125 (In4), O 92 (In3), O 106 (In2Ti), O 99 (InTi2), O 124 (In3Ti), O 107 (In3), O 66 (In2Ti), O 119 (In3), O 125 (In4)"}, "limiting_steps": [{"step": "the proton moves to another O", "top": "a saddle", "sites": ["In4", "In4"], "H_moves_Å": 1.58, "film's_change": {"furthest_move": "O by 0.72 Å", "move_over_0.5_Å": "2 O and 1 In", "bonds_broken": "1 In–O", "bonds_made": "2 In–O"}, "hydrogen": [{"nearest_O_Å": 1.219, "next_O_Å": 1.24, "between_those_O_Å": 2.45, "nearest_O's_metals": "In at 2.08 Å (5 O), In at 2.08 Å (5 O), In at 2.57 Å (6 O)", "Bader_charge_e": 0.6}], "atoms_within_3.5_Å_of_the_moving_H_xyz": "H 0.00 0.00 0.00; O -1.15 0.13 -0.38; O 1.08 -0.26 0.54; In -1.63 0.52 1.60; In 1.80 -0.84 -1.39; O 0.42 -2.47 -0.69; O 0.66 0.42 -2.62; In 0.59 -2.19 1.61; O -1.62 -1.70 1.54; O 0.04 1.14 2.60; In 1.95 1.35 1.73; In -1.84 -2.35 -0.48; In -2.02 0.42 -2.25; O 1.99 2.46 -0.23", "imaginary_wavenumber_cm⁻¹": 952, "over_the_lowest_site_eV": {"r²SCAN": 1.34, "HSE06": 1.36, "DD-PBE0": 1.36, "HISS": 1.51, "HSE06, relaxed": 1.34}, "prefactor_from_r²SCAN's_lowest_site_THz": {"100 °C": 6400.0, "200 °C": 3000.0, "300 °C": 1900.0, "400 °C": 1400.0}, "share_of_the_network's_resistance_in_r²SCAN": {"100 °C": "12%", "400 °C": "2%"}}, {"step": "the proton turns on its O", "top": "a saddle", "sites": ["In3"], "H_moves_Å": 2.64, "film's_change": {"furthest_move": "O by 0.74 Å", "move_over_0.5_Å": "1 O"}, "hydrogen": [{"nearest_O_Å": 0.97, "next_O_Å": 2.11, "between_those_O_Å": 2.8, "nearest_O's_metals": "In at 2.11 Å (5 O), In at 2.23 Å (6 O)", "Bader_charge_e": 0.54}], "atoms_within_3.5_Å_of_the_moving_H_xyz": "H 0.00 0.00 0.00; O -0.01 -0.64 0.73; O -0.84 1.93 0.00; In -0.46 1.05 1.91; In 0.27 -2.04 -0.98; O -0.77 -0.61 -2.11; In -0.54 1.53 -2.07; O 2.39 -1.49 -0.77; O 1.82 1.32 -2.05; O -3.19 -0.36 -0.16", "imaginary_wavenumber_cm⁻¹": 435, "over_the_lowest_site_eV": {"r²SCAN": 1.11, "HSE06": 1.1, "DD-PBE0": 1.11, "HISS": 1.2, "HSE06, relaxed": 1.1}, "prefactor_from_r²SCAN's_lowest_site_THz": {"100 °C": 20.0, "200 °C": 24.0, "300 °C": 28.0, "400 °C": 31.0}, "share_of_the_network's_resistance_in_r²SCAN": {"100 °C": "11%", "400 °C": "8%"}}, {"step": "the proton moves to another O", "top": "a saddle", "sites": ["In4", "In2Ti"], "H_moves_Å": 2.94, "film's_change": {"furthest_move": "In by 0.97 Å", "move_over_0.5_Å": "1 In", "bonds_broken": "1 In–O", "bonds_made": "1 In–O"}, "hydrogen": [{"nearest_O_Å": 1.225, "next_O_Å": 1.26, "between_those_O_Å": 2.4, "nearest_O's_metals": "In at 2.12 Å (6 O), In at 2.24 Å (6 O), In at 2.51 Å (5 O)", "Bader_charge_e": 0.58}], "atoms_within_3.5_Å_of_the_moving_H_xyz": "H 0.00 0.00 0.00; O -0.81 0.64 -0.66; O 1.11 -0.10 0.59; In 0.43 2.01 0.60; In 0.17 -0.15 -2.36; O -0.42 -2.18 -2.02; In 1.29 -1.27 2.43; O -0.96 1.85 2.22; Ti 3.06 -0.08 -0.33; O 2.37 -1.90 -0.64; O 2.30 2.07 -0.49; O 0.12 -2.85 1.36; O 2.40 -0.13 -2.24; In 0.68 -3.28 -0.62; O -0.65 -1.13 3.21", "imaginary_wavenumber_cm⁻¹": 1257, "over_the_lowest_site_eV": {"r²SCAN": 1.39, "HSE06": 1.38, "DD-PBE0": 1.39, "HISS": 1.53, "HSE06, relaxed": 1.36}, "prefactor_from_r²SCAN's_lowest_site_THz": {"100 °C": 9800.0, "200 °C": 3300.0, "300 °C": 1900.0, "400 °C": 1300.0}, "share_of_the_network's_resistance_in_r²SCAN": {"100 °C": "8%", "400 °C": "4%"}}, {"step": "the proton moves to another O", "top": "a saddle", "sites": ["In3", "In4"], "H_moves_Å": 3.28, "film's_change": {"furthest_move": "In by 0.71 Å", "move_over_0.5_Å": "1 In and 1 O", "bonds_broken": "3 In–O"}, "hydrogen": [{"nearest_O_Å": 1.213, "next_O_Å": 1.23, "between_those_O_Å": 2.42, "nearest_O's_metals": "In at 2.16 Å (6 O), In at 2.16 Å (6 O), In at 2.33 Å (5 O)", "Bader_charge_e": 0.61}], "atoms_within_3.5_Å_of_the_moving_H_xyz": "H 0.00 0.00 0.00; O -0.81 0.90 -0.09; O 1.02 -0.69 -0.02; In 1.07 1.92 -0.42; In -2.56 -0.48 -0.76; In 0.76 -2.51 0.98; O 1.38 1.87 1.67; O -2.62 -0.42 1.31; In -1.91 1.61 1.63; In 3.07 -0.78 -0.59; O 0.69 -1.52 2.82; O 0.46 2.25 -2.40; In 1.92 0.21 2.73; O 3.10 1.40 -0.73", "imaginary_wavenumber_cm⁻¹": 902, "over_the_lowest_site_eV": {"r²SCAN": 1.22, "HSE06": 1.21, "DD-PBE0": 1.22, "HISS": 1.33, "HSE06, relaxed": 1.23}, "prefactor_from_r²SCAN's_lowest_site_THz": {"100 °C": 3800.0, "200 °C": 1700.0, "300 °C": 1100.0, "400 °C": 790.0}, "share_of_the_network's_resistance_in_r²SCAN": {"100 °C": "0%", "400 °C": "0%"}, "sets_the_barrier_in": ["r²SCAN", "HSE06", "DD-PBE0", "HISS", "HSE06, relaxed"]}], "long-range_barrier_eV": {"r²SCAN": 1.22, "HSE06": 1.21, "DD-PBE0": 1.22, "HISS": 1.33, "HSE06, relaxed": 1.23}, "its_range_across_methods": {"eV": 0.12, "percent_of_their_mean": 9}, "that_barrier_plus_the_lowest_site's_formation_energy_eV": {"r²SCAN": 0.21, "HSE06": 0.33, "DD-PBE0": 0.62, "HISS": 0.67, "HSE06, relaxed": 0.39}, "level_(+1/−1)_between_the_lowest_forms,_with_H⁻_alone_at_−1,_from_the_conduction_edge_eV": {"r²SCAN": 0.97, "HSE06": 0.73, "DD-PBE0": 0.46, "HISS": 0.32, "HSE06, relaxed": 0.68}, "that_level_with_the_lower_of_H⁻_and_a_hydroxyl_beside_two_trapped_electrons_eV": {"r²SCAN": 0.62, "HSE06": 0.55, "DD-PBE0": 0.25, "HISS": 0.32, "HSE06, relaxed": 0.52}, "methods_agree_on_that_one's_sign": true, "diffusivity": {"100 °C": {"log10_of_D_in_cm²/s": {"r²SCAN": -16.7, "HSE06": -16.5, "DD-PBE0": -16.6, "HISS": -17.7, "HSE06, relaxed": -16.3}, "range_in_decades": 1.3, "log10_of_D_at_the_edge": "the same", "proton's_over_deuteron's_in_r²SCAN": 2.2}, "200 °C": {"log10_of_D_in_cm²/s": {"r²SCAN": -13.4, "HSE06": -13.2, "DD-PBE0": -13.3, "HISS": -14.1, "HSE06, relaxed": -13.0}, "range_in_decades": 1.1, "log10_of_D_at_the_edge": "the same", "proton's_over_deuteron's_in_r²SCAN": 1.7}, "300 °C": {"log10_of_D_in_cm²/s": {"r²SCAN": -11.2, "HSE06": -11.0, "DD-PBE0": -11.1, "HISS": -11.7, "HSE06, relaxed": -10.9}, "range_in_decades": 0.8, "log10_of_D_at_the_edge": "the same", "proton's_over_deuteron's_in_r²SCAN": 1.6}, "400 °C": {"log10_of_D_in_cm²/s": {"r²SCAN": -9.7, "HSE06": -9.5, "DD-PBE0": -9.6, "HISS": -10.1, "HSE06, relaxed": -9.4}, "range_in_decades": 0.7, "log10_of_D_at_the_edge": "the same", "proton's_over_deuteron's_in_r²SCAN": 1.5}}, "Arrhenius_fit_of_D": {"activation_energy_eV": {"r²SCAN": 1.17, "HSE06": 1.17, "DD-PBE0": 1.18, "HISS": 1.26, "HSE06, relaxed": 1.15}, "log10_of_D0_in_cm²/s": {"r²SCAN": -1.0, "HSE06": -0.7, "DD-PBE0": -0.7, "HISS": -0.6, "HSE06, relaxed": -0.8}}, "notes": ["The defect was undone at 58 minima of charge +1, and gains of up to 0.10 eV were added back at 7 of all 289.", "At 1 of the converged sites and tops the run in relaxed HSE06 failed or moved away, so the HSE06 single point stands in, plus the others' mean change on relaxing."], "run_times": ["rough r²SCAN relaxations of a search, in our DFT code, 64 runs (155 atoms): 36 to 432 s each on 4 vCPUs (AMD EPYC, AMD EPYC 9755, Intel Xeon).", "rough r²SCAN searches for saddles, from guesses or nudged elastic bands, with their descents, in our DFT code, 359 runs (156 atoms): 98 to 3,619 s each on 4 vCPUs (AMD EPYC, AMD EPYC 9755, Intel Xeon).", "r²SCAN relaxation and single point, in our DFT code, 7 runs (155 to 156 atoms): 234 to 643 s each on 8 vCPUs (AMD EPYC, Intel Xeon).", "single points in HSE06, DD-PBE0, HISS, with the search for lower states, in our DFT code, 18 runs (155 to 156 atoms): 41 to 99 s each on one H100.", "HSE06 relaxation and single point, in our DFT code, 6 runs (156 atoms): 22 to 39 s each on one H100.", "the whole cell's rough r²SCAN force constants, by finite differences, in our DFT code, 17 runs (156 atoms): 103 to 162 s each on one H100.", "r²SCAN saddle search and single point, in our DFT code, 11 runs (156 atoms): 289 to 924 s each on 8 vCPUs (AMD EPYC, AMD EPYC 9755, Intel Xeon).", "HSE06 saddle search and single point, in our DFT code, 11 runs (156 atoms): 29 to 46 s each on one H100.", "the molecule H₂ in each method, in our DFT code (2 atoms): 312 s on 8 vCPUs (Intel Xeon)."]}